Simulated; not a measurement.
{"property": "formation energy and charge levels of a defect in a 2D semiconductor or insulator", "host": "monolayer GaS (GaSe type)", "formula": "GaS", "defect": "Al on a site of S", "symbol": "Al_S", "series": ["Atoms on a site of S, in monolayer GaS, with what is put in changing", "Monolayers with Al on the site of an anion, with the host changing"], "method": "Plane-wave PAW DFT in our DFT code, on a free-standing monolayer that repeats only in its plane, with no symmetry and no vibrations. r²SCAN+rVV10 made 78 rough relaxations in a cell of 48 sites at one k-point, from different sites, remade bonds, random moves and net spins, and from the lowest neutral shapes among 120 relaxations in a learned potential. The search had no starts from the learned potential PET-MAD. In 3,051 other cases its starts gave a neutral form over 0.1 eV (4% of a typical gap) below the other first starts' in 1.0%, and such a form of another defect in 2.4%. That test covered only neutral states. r²SCAN+rVV10 relaxed the lowest few at each charge in the main cell of 144 sites at Γ, and HSE06, which has no dispersion here, relaxed the lowest few of those, and each charge's shape at the next. r²SCAN+rVV10 also tried HSE06's lowest. rev-vdW-DF2 relaxed only r²SCAN+rVV10's lowest, or failing that HSE06's. Each of these three functionals has its own lattice, which is held. Forces were brought under 0.025 eV/Å. The charges from −2 to +2 were tried. The screened hybrid is a single point on HSE06's structure. It is r²SCAN with a share of exact exchange that follows the sheet's calculated screening, from 15% at short range to 100% at long range. Spin–orbit coupling is only in the values that name it, which are single points with any moment along the normal. Each listed charge's lowest state in the main cell was tested by our DFT code's search for lower electronic states. A charged cell is corrected to a lone defect by our own form of the dielectric-slab correction (after Komsa and others, Phys. Rev. X 4, 031044), with r²SCAN+rVV10's static polarisabilities and the far atoms' potentials.", "lab_check_and_known_error": "This kind missed its lab check for levels, sites and ionisation energies, and passed it for the type of doping. The levels were measured by tunnelling in Mo and W dichalcogenides on substrates, while these sheets are free, and are themselves uncertain by 0.1 to 0.35 eV. With spin–orbit shifts added, HSE06's one-electron levels missed 21 measured depths by 0.30 eV on average (14% of the gap, against a mark of 10%), mostly by being shallower, and ordered 87% of clearly different pairs rightly. Its charge transition levels missed 12 by 0.29 eV (15%), the screened hybrid's by 0.27 (14%), and both ordered only 55% rightly. HSE06 had the measured type of doping in 24 of 26 cases, and the site, shape or spin in 10 of 14, some of them measured on thicker crystals, and two hosts' ionisation energies missed by 3% on average. Before doubtful measurements were set aside those were 25 of 29, 10 of 15 and, for three hosts, 6%. No formation energy was checked against a measurement. In r²SCAN+rVV10, and mostly in Mo and W dichalcogenides, a cell about twice as large moved formation energies and levels by 0.02 eV on average (under 1% of the mean energy or gap), though a shallow carrier's can move by 0.2. In that functional VASP repeated 49 formation energies to 0.02 eV on average (0.7% of their mean size), and 99 levels to under 0.01 eV (0.3% of the gap). In 59 cases from across this kind, a search with three times the starts found an HSE06 state that was over 0.1 eV lower (4% of a typical gap) at 10 of 195 charges, by up to 0.85 eV, though at none in a Mo or W dichalcogenide.", "definitions": "A defect counts as named while its guests stay near their sites and no other atom leaves its own by most of a bond. Other defects of the same atoms, such as swaps, weren't searched in full. Charge transition levels are thermodynamic, between the lowest shapes and spins found at each charge, and include the weakly screened energy of charging a sheet in vacuum. Of the band gaps, only the screened hybrid's and G₀W₀'s have that energy too, so a level just beyond another method's edge (a negative depth) can be inside a free sheet's gap. The screened hybrid's depths can be a few tenths of an eV too large, as its gap is mostly wider than G₀W₀'s and lacks spin–orbit coupling. A substrate or a dielectric would narrow the gap, and make donors and acceptors shallower. A carrier spreads over the cell if its mean weight on the outer half of the atoms is over 60% of that on all. A charge that is only such a carrier isn't counted, and a method that doesn't hold a charge has no value for its levels. A defect that is positive at mid-gap acts as a donor, and one that is negative as an acceptor, while a neutral one may still be a deep trap. There two charges are given where a level lies within 0.1 eV, and a neutral defect's spread carrier counts as given up. The screening length is 2π times the in-plane polarisability. One-electron levels are Kohn–Sham eigenvalues above that method's valence band, aligned by the far atoms with no charge correction. They're among the ten bands on either side of the last filled one, less those that spread over the cell. Without spin or spin–orbit coupling each holds two electrons. HSE06's solid reservoirs have r²SCAN+rVV10's cells, which are scaled to its own minimum unless they hold layers, chains or molecules. In a limit that is rich in one of the host's elements, the monolayer sets the other's, and no further compound is considered. A method in which the monolayer is unstable against its elements has no such limits. Heights count from the bent sheet, and nearest atoms are in Å from the defect's middle, with z along the normal. Moments are Hirshfeld's. A small v is a vacancy.", "notes": ["In the screened hybrid the charge +2 is stable over less than 0.15 eV, which is within the method's error.", "In the screened hybrid the charge -2 is stable over less than 0.15 eV, which is within the method's error."], "host_values": {"lattice_constants_Å": {"HSE06": [3.598], "r²SCAN+rVV10": [3.577], "rev-vdW-DF2": [3.61]}, "bonds_in_HSE06_Å": {"Ga–S": [2.33], "Ga–Ga": [2.46]}, "band_gap_eV": {"HSE06": 3.24, "screened hybrid": 4.29, "r²SCAN+rVV10": 2.81, "rev-vdW-DF2": 2.43, "r²SCAN+rVV10 with spin–orbit coupling": 2.8, "G₀W₀ from r²SCAN, on HSE06's structure": 4.25}, "valence_band_from_the_vacuum_eV": {"HSE06": -6.78, "screened hybrid": -7.34, "r²SCAN+rVV10": -6.49, "rev-vdW-DF2": -6.45, "r²SCAN+rVV10 with spin–orbit coupling": -6.49}, "static_screening_length_in_r²SCAN+rVV10_Å": 32.8, "carriers_trapped_by_the_perfect_sheet": {"about": "In the same cells and methods, the sheet with no defect was searched for a pair of holes or of electrons that traps itself, from joined atoms and broken bonds, and in HSE06 for a single carrier, from a few distortions. A positive depth means that they are lower trapped than in the band, and a negative one that the state is metastable. No barrier to trapping was calculated, and none of this was checked against a measurement.", "states": [{"carriers": "two electrons", "structure_in_HSE06": "Of the host's atoms, these have drawn together: Ga–Ga from 4.36 to 2.71 Å. Of the host's atoms, these have drawn apart: Ga–S from 2.33 to 3.26 Å and Ga–S from 2.33 to 3.27 Å.", "transition": "(0/-2)", "below_the_conduction_band_eV": {"HSE06": -0.64, "screened hybrid": -0.13, "r²SCAN+rVV10": -0.77}}, {"carriers": "a hole", "structure_in_HSE06": "No bond is made or broken. The largest moment is 0.12 μB, on Ga.", "transition": "(+1/0)", "above_the_valence_band_eV": {"HSE06": -0.27, "screened hybrid": 0.25}}, {"carriers": "two holes", "structure_in_HSE06": "Of the host's atoms, these have drawn apart: Ga–Ga from 2.46 to 4.32 Å.", "transition": "(+2/0)", "above_the_valence_band_eV": {"HSE06": -0.43, "screened hybrid": 0.01, "r²SCAN+rVV10": -0.83}}]}, "formation_energy_eV_per_formula_unit": {"HSE06": -1.55, "r²SCAN+rVV10": -1.46, "rev-vdW-DF2": -1.28}}, "formation_energy_when_neutral_eV": {"from fcc Al and α-S": {"HSE06": 4.33, "r²SCAN+rVV10": 4.47, "rev-vdW-DF2": 3.92}, "on the two limits": "They are lower bounds, since a guest's own compounds with the host's elements may form first, which can raise them by several eV.", "Ga-rich, with Al from fcc Al": {"HSE06": 2.78, "r²SCAN+rVV10": 3.01, "rev-vdW-DF2": 2.64}, "S-rich, with Al from fcc Al": {"HSE06": 4.33, "r²SCAN+rVV10": 4.47, "rev-vdW-DF2": 3.92}}, "charge_with_the_Fermi_level_at_mid_gap": {"HSE06": "0", "screened hybrid": "0", "r²SCAN+rVV10": "0", "rev-vdW-DF2": "0"}, "charges_stable_within_the_gap": {"HSE06": [1, 0, -1], "screened hybrid": [2, 1, 0, -1, -2]}, "charge_transition_levels": [{"transition": "(+2/+1)", "caution": "Some of these results are doubtful; see the notes after them.", "from_the_vacuum_eV": {"HSE06": -6.92, "screened hybrid": -7.03, "r²SCAN+rVV10": -6.91, "rev-vdW-DF2": -6.92, "r²SCAN+rVV10 with spin–orbit coupling": -6.91}, "above_the_valence_band_eV": {"HSE06": -0.14, "screened hybrid": 0.31, "r²SCAN+rVV10": -0.42, "rev-vdW-DF2": -0.47, "r²SCAN+rVV10 with spin–orbit coupling": -0.42}, "below_the_conduction_band_eV": {"HSE06": 3.38, "screened hybrid": 3.99, "r²SCAN+rVV10": 3.22, "rev-vdW-DF2": 2.9, "r²SCAN+rVV10 with spin–orbit coupling": 3.22}, "notes_on_the_results": {"caution": ["In HSE06 and the screened hybrid the perfect sheet's own level for trapped holes is deeper than this one or within 0.2 eV of it, so in this step the defect holds them little better, if at all. At the charge +2 the same atoms were 0.9 eV lower as another defect, in r²SCAN+rVV10's rough search, though against the neutral state the counted one then gained most of that in the main cell."]}}, {"transition": "(+1/0)", "from_the_vacuum_eV": {"HSE06": -5.76, "screened hybrid": -5.81, "r²SCAN+rVV10": -5.74, "rev-vdW-DF2": -5.91, "r²SCAN+rVV10 with spin–orbit coupling": -5.74}, "above_the_valence_band_eV": {"HSE06": 1.01, "screened hybrid": 1.53, "r²SCAN+rVV10": 0.75, "rev-vdW-DF2": 0.54, "r²SCAN+rVV10 with spin–orbit coupling": 0.75}, "below_the_conduction_band_eV": {"HSE06": 2.23, "screened hybrid": 2.76, "r²SCAN+rVV10": 2.05, "rev-vdW-DF2": 1.89, "r²SCAN+rVV10 with spin–orbit coupling": 2.06}}, {"transition": "(0/-1)", "from_the_vacuum_eV": {"HSE06": -4.85, "screened hybrid": -4.96, "r²SCAN+rVV10": -4.85, "rev-vdW-DF2": -4.98, "r²SCAN+rVV10 with spin–orbit coupling": -4.85}, "above_the_valence_band_eV": {"HSE06": 1.93, "screened hybrid": 2.38, "r²SCAN+rVV10": 1.64, "rev-vdW-DF2": 1.46, "r²SCAN+rVV10 with spin–orbit coupling": 1.64}, "below_the_conduction_band_eV": {"HSE06": 1.31, "screened hybrid": 1.91, "r²SCAN+rVV10": 1.17, "rev-vdW-DF2": 0.96, "r²SCAN+rVV10 with spin–orbit coupling": 1.17}}, {"transition": "(-1/-2)", "from_the_vacuum_eV": {"HSE06": -3.06, "screened hybrid": -3.12, "r²SCAN+rVV10": -3.18, "rev-vdW-DF2": -3.39, "r²SCAN+rVV10 with spin–orbit coupling": -3.18}, "above_the_valence_band_eV": {"HSE06": 3.72, "screened hybrid": 4.22, "r²SCAN+rVV10": 3.32, "rev-vdW-DF2": 3.06, "r²SCAN+rVV10 with spin–orbit coupling": 3.32}, "below_the_conduction_band_eV": {"HSE06": -0.48, "screened hybrid": 0.07, "r²SCAN+rVV10": -0.51, "rev-vdW-DF2": -0.63, "r²SCAN+rVV10 with spin–orbit coupling": -0.51}, "notes_on_the_results": {"caution": ["In HSE06 the perfect sheet's own level for trapped electrons is deeper than this one or within 0.2 eV of it, so in this step the defect holds them little better, if at all."]}}], "agreement_of_the_methods": "HSE06, r²SCAN+rVV10 and rev-vdW-DF2 agree on the sign of the formation energy from the elements, and span 0.55 eV, or 12% of the largest. HSE06, screened hybrid, r²SCAN+rVV10 and rev-vdW-DF2 agree on its charge at mid-gap. From the vacuum, the 4 functionals' (+2/+1) levels span 0.12 eV, or 4% of HSE06's gap. From the vacuum, the 4 functionals' (+1/0) levels span 0.17 eV, or 5% of HSE06's gap. From the vacuum, the 4 functionals' (0/-1) levels span 0.13 eV, or 4% of HSE06's gap. From the vacuum, the 4 functionals' (-1/-2) levels span 0.33 eV, or 10% of HSE06's gap.", "states": [{"charge": 2, "method": "HSE06", "net_spin_μB": 1, "structure": "One Al lies 1.86 Å inwards from a site of S, with 1 S at 2.32 Å and 4 Ga at 2.53 (×2), 2.59 and 2.88 Å.", "largest_moments_μB": ["Ga 0.18", "Ga 0.18", "Al 0.17", "Ga 0.08", "Ga 0.08"], "Bader_charges_e": ["Al +1.39"], "one_electron_levels_in_the_gap_eV": {"HSE06": ["0.49: up, filled, 54% on Ga, 30% on S, 17% on Al", "1.32: up, empty, 56% on Ga, 27% on S, 17% on Al", "2.72: up, empty, 59% on Ga, 38% on S", "2.94 (×2): up, empty, 58% on Ga, 35% on S, 6% on Al", "1.37: down, empty, 55% on Ga, 27% on S, 17% on Al", "1.41: down, empty, 55% on Ga, 27% on S, 17% on Al", "2.77: down, empty, 59% on Ga, 39% on S", "2.98: down, empty, 58% on Ga, 36% on S, 6% on Al", "3.02: down, empty, 60% on Ga, 36% on S"], "r²SCAN+rVV10 with spin–orbit coupling": ["0.38: filled", "0.86: empty", "0.90: empty", "1.00: empty", "2.32: empty", "2.36: empty", "2.50 (×2): empty", "2.54: empty", "2.57: empty", "2.76 (×2): empty"]}, "charge_correction_eV": 3.13, "nearest_atoms": ["Al 0.01 0.00 0.45", "S 0.06 -0.03 -1.87", "Ga 2.06 1.28 1.18", "Ga -0.08 -2.42 1.19", "Ga -2.12 1.21 1.26", "Ga -1.95 1.12 -1.34", "Ga -0.01 -2.46 -1.32", "Ga 2.14 1.24 -1.33", "S 1.78 -3.13 2.30", "S 3.60 0.02 2.29"], "next_states_found": [{"higher_by_eV": {"HSE06": 0.67}, "net_spin_μB": 1, "structure": "One Al lies 0.60 Å sideways from a site of S, with 1 S at 2.31 Å and 3 Ga at 2.56, 2.69 and 2.84 Å. Of the host's atoms, these have drawn apart: Ga–S from 2.33 to 3.28 Å."}, {"higher_by_eV": {"HSE06": 0.72}, "net_spin_μB": 1, "structure": "One Al lies 0.36 Å outwards and 1.12 Å sideways from a site of S, with 1 S at 2.34 Å and 2 Ga at 2.57 and 2.63 Å. From it, that site's other neighbours are 1 Ga at 3.73 Å."}]}, {"charge": 1, "method": "HSE06", "net_spin_μB": 2, "structure": "One Al lies 1.64 Å inwards from a site of S, with 1 S at 2.37 Å and 3 Ga at 2.50 Å.", "largest_moments_μB": ["Al 0.36", "Ga 0.23", "Ga 0.23", "Ga 0.23", "Ga 0.09", "Ga 0.09", "Ga 0.09"], "Bader_charges_e": ["Al +1.49"], "one_electron_levels_in_the_gap_eV": {"HSE06": ["0.65 (×2): up, filled, 54% on Ga, 29% on S, 18% on Al", "2.91: up, empty, 61% on Ga, 37% on S", "3.09 (×2): up, empty, 59% on Ga, 36% on S, 5% on Al", "1.69 (×2): down, empty, 55% on Ga, 27% on S, 18% on Al", "3.01: down, empty, 61% on Ga, 38% on S"], "r²SCAN+rVV10 with spin–orbit coupling": ["0.58 (×2): filled", "1.28 (×2): empty", "2.52: empty", "2.59: empty", "2.66 (×2): empty"]}, "charge_correction_eV": 0.8, "nearest_atoms": ["Al 0.00 0.00 0.73", "S 0.00 0.00 -1.64", "Ga 2.11 1.22 1.27", "Ga 0.00 -2.44 1.28", "Ga -2.11 1.22 1.28", "Ga -2.09 1.21 -1.22", "Ga 0.00 -2.42 -1.22", "Ga 2.09 1.21 -1.22"], "next_states_found": [{"higher_by_eV": {"HSE06": 0.12}, "net_spin_μB": 0, "structure": "One Al lies 1.65 Å inwards from a site of S, with 1 S at 2.37 Å and 3 Ga at 2.49 (×2) and 2.51 Å. Its moments are opposed (a broken-symmetry state), so this isn't a true gap between multiplets."}, {"higher_by_eV": {"HSE06": 0.44}, "net_spin_μB": 0, "structure": "One Al lies 0.08 Å outwards and 0.57 Å sideways from a site of S, with 1 S at 2.32 Å and 3 Ga at 2.42, 2.55 and 2.73 Å. Around a taken site of S, Ga–Ga has closed from 3.60 to 3.16 Å. Of the host's atoms, these have drawn apart: Ga–S from 2.33 to 3.21 Å."}]}, {"charge": 0, "method": "HSE06", "net_spin_μB": 1, "structure": "One Al lies 1.46 Å inwards from a site of S, with 1 S at 2.41 Å and 3 Ga at 2.42 (×2) and 2.49 Å.", "largest_moments_μB": ["Ga 0.26", "Al 0.18", "Ga 0.10", "Ga 0.05", "Ga 0.05"], "Bader_charges_e": ["Al +1.65"], "one_electron_levels_in_the_gap_eV": {"HSE06": ["0.94: up, filled, 54% on Ga, 28% on S, 18% on Al", "0.99: up, filled, 54% on Ga, 28% on S, 18% on Al", "3.09: up, empty, 61% on Ga, 37% on S", "1.09: down, filled, 54% on Ga, 28% on S, 18% on Al", "1.93: down, empty, 55% on Ga, 27% on S, 18% on Al"], "r²SCAN+rVV10 with spin–orbit coupling": ["0.85: filled", "0.93: filled", "1.00: filled", "1.51: empty", "2.69: empty"]}, "nearest_atoms": ["Al 0.01 0.00 0.97", "S 0.05 -0.03 -1.44", "Ga 2.03 1.27 1.35", "Ga -0.09 -2.39 1.35", "Ga -2.12 1.22 1.37", "Ga -1.98 1.14 -1.12", "Ga -0.01 -2.52 -1.12", "Ga 2.18 1.27 -1.12"], "next_states_found": [{"higher_by_eV": {"HSE06": 0.15}, "net_spin_μB": 1, "structure": "One Al lies 0.39 Å inwards and 0.05 Å sideways from a site of S, with 3 Ga at 2.41 (×2) and 2.52 Å."}]}, {"charge": -1, "method": "HSE06", "net_spin_μB": 0, "structure": "One Al lies 0.27 Å inwards from a site of S, with 3 Ga at 2.38 Å. The sheet bends by 0.2 Å across the cell.", "Bader_charges_e": ["Al +1.58"], "one_electron_levels_in_the_gap_eV": {"HSE06": ["0.02 (×2): filled, 64% on S, 35% on Ga", "0.13: filled, 59% on S, 36% on Ga, 5% on Al", "1.11 (×2): filled, 50% on Ga, 27% on S, 23% on Al", "3.07: empty, 44% on Ga, 31% on Al, 25% on S"], "r²SCAN+rVV10 with spin–orbit coupling": ["0.02 (×4): filled", "0.13 (×2): filled", "1.07 (×4): filled", "2.60 (×2): empty"]}, "charge_correction_eV": 0.74, "nearest_atoms": ["Al 0.00 0.00 2.19", "Ga 0.00 -2.28 1.49", "Ga -1.97 1.14 1.49", "Ga 1.97 1.14 1.48", "S 1.88 3.28 2.43", "S 3.78 -0.01 2.43", "S -1.90 -3.27 2.43", "S -3.78 -0.01 2.43", "S -1.88 3.28 2.43", "S 1.90 -3.27 2.43", "Ga 0.00 -2.18 -1.00", "Ga -1.89 1.09 -1.00", "Ga 1.89 1.09 -1.00"], "next_states_found": [{"higher_by_eV": {"HSE06": 0.04}, "net_spin_μB": 0, "structure": "One Al lies 1.25 Å inwards from a site of S, with 3 Ga at 2.39 Å and 1 S at 2.47 Å. The sheet bends by 0.2 Å across the cell."}]}, {"charge": -2, "method": "HSE06", "net_spin_μB": 1, "structure": "One Al lies 0.47 Å outwards from a site of S, with 3 Ga at 2.43 Å. The sheet bends by 0.2 Å across the cell.", "largest_moments_μB": ["Al 0.60", "Ga 0.05", "Ga 0.05", "Ga 0.05"], "Bader_charges_e": ["Al +1.14"], "one_electron_levels_in_the_gap_eV": {"HSE06": ["0.04 (×2): up, filled, 63% on S, 37% on Ga", "0.19 (×3): up, filled, 63% on S, 34% on Ga", "1.40 (×2): up, filled, 50% on Ga, 28% on S, 23% on Al", "1.91: up, filled, 50% on Al, 34% on Ga, 16% on S", "0.04 (×2): down, filled, 63% on S, 37% on Ga", "0.19 (×2): down, filled, 64% on S, 36% on Ga", "0.30: down, filled, 60% on S, 36% on Ga, 5% on Al", "1.50 (×2): down, filled, 51% on Ga, 27% on S, 22% on Al", "3.20: down, empty, 48% on Ga, 27% on S, 25% on Al"], "r²SCAN+rVV10 with spin–orbit coupling": ["0.04 (×4): filled", "0.20 (×5): filled", "0.30: filled", "1.36 (×2): filled", "1.44 (×2): filled", "1.71: filled", "2.80: empty"]}, "charge_correction_eV": 3.13, "nearest_atoms": ["Al 0.00 0.00 2.97", "Ga 0.00 -2.02 1.61", "Ga -1.75 1.01 1.61", "Ga 1.75 1.01 1.60", "S 1.86 3.27 2.43", "S -1.86 3.27 2.43", "S 1.90 -3.25 2.43", "S 3.76 -0.03 2.43", "S -1.90 -3.25 2.43", "S -3.76 -0.03 2.43", "Ga 0.00 -2.11 -0.91", "Ga -1.83 1.05 -0.91", "Ga 1.83 1.06 -0.91"]}], "lowest_neutral_shapes_of_the_search": [{"method": "r²SCAN+rVV10, roughly, in the small cell", "above_the_lowest_eV": 0.0, "net_spin_μB": 1, "structure": "One Al lies 1.50 Å inwards from a site of S, with 3 Ga at 2.40 (×2) and 2.45 Å and 1 S at 2.42 Å."}, {"method": "r²SCAN+rVV10, roughly, in the small cell", "above_the_lowest_eV": 0.09, "net_spin_μB": 1, "structure": "One Al lies 0.37 Å inwards from a site of S, with 3 Ga at 2.39 (×2) and 2.49 Å."}, {"method": "r²SCAN+rVV10, roughly, in the small cell", "above_the_lowest_eV": 0.54, "net_spin_μB": 1, "structure": "One Al lies 1.22 Å outwards and 0.69 Å sideways from a site of S, with 2 Ga at 2.85 Å. From it, that site's other neighbours are 1 Ga at 3.35 Å. Of the host's atoms, these have drawn together: Ga–Ga from 3.58 to 2.79 Å."}], "run_times": ["r²SCAN+rVV10 single point in our DFT code (48 atoms): 14 s on 4 vCPUs (AMD EPYC).", "r²SCAN+rVV10 rough relaxations of the search, up to eight in turn, in our DFT code, 17 runs (48 atoms): 44 to 1,691 s each on 4 vCPUs (AMD EPYC 9755).", "relaxations with a learned potential, and not DFT (48 atoms): 8 s on one shared H100.", "r²SCAN+rVV10 single point in our DFT code, 7 runs (144 atoms): 38 to 284 s each on 16 vCPUs (AMD EPYC, AMD EPYC 9755, AMD EPYC 9845).", "r²SCAN+rVV10 relaxation in our DFT code, 13 runs (144 atoms): 130 to 831 s each on 16 vCPUs (AMD EPYC 9755).", "HSE06 single point in our DFT code (144 atoms): 14 s on one H200.", "HSE06 relaxation in our DFT code, 19 runs (144 atoms): 13 to 44 s each on one H100.", "HSE06 search for a lower electronic state in our DFT code, 6 runs (144 atoms): 35 to 41 s each on one H100.", "r²SCAN+rVV10 search for a lower electronic state in our DFT code, 7 runs (144 atoms): 305 to 1,232 s each on 16 vCPUs (AMD EPYC 9755, Intel Xeon 6975P-C).", "screened hybrid single point in our DFT code (144 atoms): 35 s on one H200.", "screened hybrid single point with a search for a lower electronic state in our DFT code, 5 runs (144 atoms): 48 to 119 s each on one H100.", "rev-vdW-DF2 single point in our DFT code (144 atoms): 43 s on 16 vCPUs (AMD EPYC).", "rev-vdW-DF2 relaxation with a search for a lower electronic state in our DFT code, 5 runs (144 atoms): 168 to 408 s each on 16 vCPUs (AMD EPYC 9755).", "r²SCAN+rVV10 spin–orbit single point in our DFT code (144 atoms): 12 s on one H200.", "r²SCAN+rVV10 spin–orbit single point with a search for a lower electronic state in our DFT code, 5 runs (144 atoms): 14 to 45 s each on one H100."]}